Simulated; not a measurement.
{"formula": "La3PdZn2", "space_group": "P4/mmm", "property": "orbital make-up of the electronic states", "method": {"name": "r²SCAN, with Löwdin's projections of the states", "program": "our DFT code", "known_error": "In our tests on 61 crystals, our DFT code and VASP agreed within 0.05 eV on a centre and 1 point on a share nine times in ten, but another choice of orbitals often changes a share by 10 to 60% of itself, and typically moves a centre by 0.1 eV, or by 0.3 for an early metal's d and 0.7 for a metal's p."}, "notes": ["Our DFT code projects the states on free atoms' orbitals, made orthogonal by Löwdin's method, and our own script averages over energy, so counts and shares are approximate.", "A shell's centre is the mean energy of the middle 80% of its filled states, over all its element's atoms, and its marks are the means around their 10% and 90% points. Its count includes its share of the bonds, so a formally empty shell has one too.", "In our tests against measurement (in arXiv:1505.05245 and arXiv:2007.11150), r²SCAN put the d states of Zn and Cd 1.6 to 3.2 eV too high.", "Energies are from the Fermi level, and states are counted down to −12 eV, or −17 for La 5d and Zn 3d. A shell may have gaps between its marks, so its centre is a mean and needn't be a level. Weight in a distant band can pull a mark far out, and the centre too.", "Densities of states are of both spins, and are converged to about 5%, except beside narrow peaks and in dips. Those at the Fermi level are averaged over about 0.1 eV, so beside a steep edge they take in its tail.", "The rest of the states lies in shells that aren't named, such as most elements' outer s, or in no orbital, as between the atoms. Most metals' empty p shells aren't projected on, so their neighbours' counts and shares take in part of that weight.", "The d shell of La is wide enough to take in part of the neighbours' states, so its weight in the filled states and at the Fermi level can be too high.", "The f shell of La is empty in the free atom, so its count is mixed in from other states, and its weight in the filled states and at the Fermi level depends much on the projection."], "caution": "The crystal's structure or ground state is in some doubt; see the notes after the results.", "values": {"filled_shells": {"La 5d": {"electrons_per_atom": 2.4, "centre_eV": -1.74, "lower_mark_eV": -4.2, "upper_mark_eV": -0.2}, "La 4f": {"electrons_per_atom": 0.2, "centre_eV": -1.31, "lower_mark_eV": -3.7, "upper_mark_eV": -0.1}, "Pd 4d": {"electrons_per_atom": 9.2, "centre_eV": -3.17, "lower_mark_eV": -3.7, "upper_mark_eV": -2.5}, "Zn 3d": {"electrons_per_atom": 9.9, "centre_eV": -7.15, "lower_mark_eV": -7.2, "upper_mark_eV": -7.1}}, "states_at_the_fermi_level_per_eV_per_atom": 0.77, "mean_states_per_eV_per_atom_in_ranges_from_the_fermi_level": {"−1.5 to 0 eV": 0.71, "−0.3 to 0 eV": 0.87, "0 to 0.3 eV": 0.77, "0 to 1.5 eV": 1.04}, "shares_at_the_fermi_level_percent": {"La 5d": 69, "La 4f": 7, "Pd 4d": 3, "Zn 3d": 1, "the rest": 20}, "states_at_the_fermi_level_per_eV_per_atom_of_its_element": {"La 5d": 1.07, "La 4f": 0.11, "Pd 4d": 0.13, "Zn 3d": 0.019}}, "structure": {"cell": {"a": 3.752, "c": 11.024}, "sites": [["La", "1a", 0, 0, 0], ["La", "2g", 0, 0, 0.3397], ["Pd", "1d", 0.5, 0.5, 0.5], ["Zn", "2h", 0.5, 0.5, 0.1659]], "relaxed_in": "r²SCAN", "starting_structure": "a calculated one from the Alexandria database"}, "ground_state": {"method": "r²SCAN", "program": "our DFT code", "energy_above_hull_meV_per_atom": 24, "magnetic_order": "ferromagnetic", "kind_of_order_is_decided_in_this_method": false}, "notes_on_the_results": {"notes": ["Within 1.5 eV of the Fermi level the density of states, per eV and atom and averaged over about 0.1 eV, is highest (1.75) at the upper end of that range. Within 1.5 eV of the Fermi level it is lowest (0.40) at the lower end of that range.", "The remaining notes are on the crystal's structure and ground state.", "The magnetic order is undecided, since the lowest states are too close to rank with confidence. DFT often gives a metal weak moments that the real one lacks, so this one's may not be real."]}, "run_times": {"this_property": ["Our DFT code, r²SCAN single point with density of states, 2 runs (6 atoms, 1,944-point k-mesh for the density of states, spin-polarised): 41 s (400 k-points) and 48 s (980 k-points) on 16 vCPUs (AMD EPYC)."]}}